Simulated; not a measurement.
{"formula": "Mn2Ga2Se5", "space_group": "P-3m1", "property": "phonon spectrum", "method": {"name": "harmonic phonons by finite displacements in r²SCAN+rVV10", "program": "The DFT code for the forces and phonopy 4.13 for the dynamical matrices, with our own scripts for the force constants, their interpolation and the sums", "known_error": "In our tests of r²SCAN on magnetic insulators, mostly with a U, the highest optical frequency at Γ, without any longitudinal shift, was typically 1% from the measured one and at worst 35% (17 crystals), and the entropy, which lacks the spins' part, up to 22% too low (4). Those tests had phonopy's usual interpolation, and not this one, which hasn't been tested against measurement. It's least sure for the softest sound waves, which it can make too stiff or too soft, and so for the displacements, above all in layers, chains or molecules."}, "notes": ["The force constants are from frozen waves at 6 distinct wavevectors, on a superlattice that is at least 7 Å across. The softest waves were calculated again with more k-points.", "Its magnetic state has less symmetry than its space group, as has any distortion that comes with it, which can split modes, and where it makes two kinds of one named point, the softer is listed.", "The band gap in r²SCAN+rVV10 is too small for Born charges, so the LO–TO splitting is left out near Γ, and the top of each band of modes may be too low. So may the highest frequency, and any gap between the bands may be too wide or not be real.", "The sums over the modes are given whether or not the crystal survives to each temperature, and leave out anharmonicity, thermal expansion and the spins' part.", "An instability between the calculated wavevectors could be missed, as could a weak one to a uniform strain.", "The Debye temperature is that of a Debye spectrum with the same mean frequency, and can lie far from the usual one, which rests on the sound waves.", "The remaining notes are on the crystal's structure and ground state.", "r²SCAN+rVV10 can choose the wrong magnetic order, or give one to a crystal that really has none."], "caution": "Some of these results are doubtful; see the notes after them.", "values": {"has_imaginary_modes": false, "highest_frequency_cm-1": 318, "optical_frequencies_at_gamma_cm-1": [32, 32, 38, 38, 56, 59, 66, 91, 93, 120, 163, 166, 169, 169, 172, 184, 197, 198, 198, 198, 210, 217, 305, 316], "frequencies_at_zone_boundary_cm-1": {"A": [13, 13, 25, 25, 26, 40, 41, 56, 57, 59, 91, 93, 124, 163, 166, 169, 170, 170, 192, 197, 198, 198, 198, 217, 217, 315, 317], "M": [44, 62, 64, 74, 78, 78, 83, 90, 106, 111, 112, 130, 154, 163, 172, 176, 179, 184, 187, 191, 193, 207, 214, 220, 224, 283, 283], "L": [44, 62, 65, 75, 77, 79, 82, 89, 104, 111, 116, 129, 155, 163, 172, 176, 179, 184, 186, 191, 193, 207, 214, 220, 224, 283, 284]}, "dispersion_cm-1": {"(ζ, 0, 0)": {"ζ = 0": [0, 0, 0, 32, 32, 38, 38, 56, 59, 66, 91, 93, 120, 163, 166, 169, 169, 172, 184, 197, 198, 198, 198, 210, 217, 305, 316], "ζ = 1/4*": [45, 49, 52, 54, 64, 66, 70, 93, 103, 104, 110, 120, 137, 154, 165, 169, 176, 181, 183, 195, 196, 198, 201, 213, 215, 295, 298], "ζ = 1/2": [44, 62, 64, 74, 78, 78, 83, 90, 106, 111, 112, 130, 154, 163, 172, 176, 179, 184, 187, 191, 193, 207, 214, 220, 224, 283, 283]}, "(ζ, ζ, 0)": {"ζ = 0": [0, 0, 0, 32, 32, 38, 38, 56, 59, 66, 91, 93, 120, 163, 166, 169, 169, 172, 184, 197, 198, 198, 198, 210, 217, 305, 316], "ζ = 1/3*": [60, 64, 70, 72, 80, 96, 98, 99, 120, 135, 136, 136, 138, 159, 159, 170, 171, 189, 196, 199, 199, 208, 208, 209, 209, 278, 278], "ζ = 1/2": [44, 62, 64, 74, 78, 78, 83, 90, 106, 111, 112, 130, 154, 163, 172, 176, 179, 184, 187, 191, 193, 207, 214, 220, 224, 283, 283]}, "(0, 0, ζ)": {"ζ = 0": [0, 0, 0, 32, 32, 38, 38, 56, 59, 66, 91, 93, 120, 163, 166, 169, 169, 172, 184, 197, 198, 198, 198, 210, 217, 305, 316], "ζ = 1/4*": [8, 8, 16, 28, 29, 39, 40, 56, 59, 62, 91, 93, 122, 163, 166, 169, 170, 171, 189, 197, 198, 198, 198, 213, 217, 309, 317], "ζ = 1/2": [13, 13, 25, 25, 26, 40, 41, 56, 57, 59, 91, 93, 124, 163, 166, 169, 170, 170, 192, 197, 198, 198, 198, 217, 217, 315, 317]}}, "density_of_states": {"bin_width_cm-1": 20, "percent_of_modes": [0, 1, 8, 13, 8, 9, 5, 5, 12, 15, 13, 1, 0, 1, 5, 1]}, "mean_frequency_cm-1": 148, "mean_frequency_by_element_cm-1": {"Mn": 136, "Ga": 172, "Se": 142}, "debye_temperature_of_the_mean_frequency_K": 283, "widest_gap_cm-1": 53, "branch_groups": [{"branches": 25, "range_cm-1": [0, 225], "kinetic_energy_percent": {"Se": 57, "Mn": 24, "Ga": 19}}, {"branches": 2, "range_cm-1": [278, 318], "kinetic_energy_percent": {"Ga": 58, "Se": 42}}], "zero_point_energy_meV_per_atom": 27.4, "vibrational_free_energy_meV_per_atom": {"50 K": 27, "100 K": 22, "200 K": -1, "298 K": -34, "600 K": -180, "1000 K": -433}, "vibrational_entropy_J_per_K_mol_atoms": {"50 K": 4.9, "100 K": 14.0, "200 K": 28.0, "298 K": 37.2, "600 K": 54.2, "1000 K": 66.8}, "isochoric_heat_capacity_J_per_K_mol_atoms": {"50 K": 8.9, "100 K": 17.2, "200 K": 22.4, "298 K": 23.7, "600 K": 24.6, "1000 K": 24.8}, "isochoric_specific_heat_at_298_K_J_per_g_K": 0.332, "mean_on_site_force_constant_N_per_m": {"Mn": 70, "Ga": 150, "Se": 113}, "rms_displacement_along_one_axis_at_298_K_Å": {"Mn": 0.127, "Ga": 0.104, "Se": 0.105}, "rms_displacement_along_one_axis_at_0_K_Å": {"Mn": 0.054, "Ga": 0.044, "Se": 0.044}, "rms_displacement_by_axis_at_298_K_Å": {"Mn": {"c": 0.128, "perpendicular to c": 0.126}, "Ga": {"c": 0.109, "perpendicular to c": 0.102}, "Se": {"c": 0.104, "perpendicular to c": 0.106}}}, "structure": {"cell": {"a": 3.856, "c": 15.985}, "sites": [["Mn", "2d", "1/3", "2/3", 0.0983], ["Ga", "2d", "1/3", "2/3", 0.6702], ["Se", "1a", 0, 0, 0], ["Se", "2d", "1/3", "2/3", 0.3979], ["Se", "2d", "1/3", "2/3", 0.8153]], "relaxed_in": "r²SCAN+rVV10", "starting_structure": "a calculated one, made by putting other elements into a structure from the Materials Project or the Crystallography Open Database and relaxing it with the learned potential PET-OMat"}, "ground_state": {"method": "r²SCAN+rVV10", "program": "dft", "energy_above_hull_meV_per_atom": 19, "magnetic_order": "antiferromagnetic"}, "notes_on_the_results": {"notes": ["For the interpolation, each force constant is shared among its pair's periodic images, with weights that fall as the seventh power of their distance, and the shares are then adjusted to meet Born and Huang's conditions of rotational invariance and zero stress. That leaves the modes at the superlattice's own wavevectors as they were calculated.", "With so small a gap the electrons are smeared by 0.15 eV, as a metal's are, which can put some of them across it.", "The zone's boundary is listed only where a wave doubles the cell. The softest mode there has 63% of its kinetic energy on Se, 22% on Mn and 16% on Ga, and moves the atoms mostly perpendicular to c.", "The displacements are rough, since they rest on long waves that slide layers, chains or molecules past one another.", "The forces are those of its calculated antiferromagnetic order at 0 K.", "The dispersion's lines are in the reciprocal axes of the conventional cell, and run from Γ up to the wave that doubles the primitive cell. A point with * is interpolated, which is least sure for the lowest branches, and can make a real mode imaginary, or an imaginary one real. On a superlattice under 10 Å across, a low mode with * can be off by half or more, as one was in our test of HfVGe. The moments make some equivalent directions unlike. Each line is only one of those, and its indices don't say which. Without the LO–TO splitting, its longitudinal modes may be too low at ζ = 0, and any interpolated point is less sure.", "The remaining notes are on the crystal's structure and ground state.", "In its magnetic order, a distortion shifts atoms by up to 0.02 Å, which is averaged out in the structure that is given.", "Calculated moments can open a gap as narrow as this crystal's in one that is really a metal, as r²SCAN's do in TaSe₂, though a real gap may also be wider."]}, "run_times": {"this_property": ["r²SCAN+rVV10 single point, 95 runs (spin-polarised): from 39 s (18 atoms, 192 k-points) to 3.8 min (36 atoms, 220 k-points) on 16 vCPUs (AMD EPYC), summing to 3.1 h.", "phonopy, phonon spectrum and thermal properties from given force constants (9 atoms): 2 s on 4 vCPUs (AMD EPYC).", "phonopy, phonon spectrum and thermal properties from given force constants (9 atoms): 2 s on 1 vCPU (Intel Xeon).", "phonopy, phonon density of states from given force constants (9 atoms): 1 s on 1 vCPU (Intel Xeon).", "phonopy, phonon dispersion from given force constants (9 atoms): 1 s on 1 vCPU (Intel Xeon).", "Together these used 50 vCPU-hours."]}}